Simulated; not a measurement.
{"formula": "Sc2Se3", "space_group": "Fddd", "property": "point defect", "of": {"defect": "interstitial H"}, "method": {"name": "HSE06 supercell at one k-point, with the atoms held where r²SCAN left them after a search in PBEsol, and corrected for its size", "program": "VASP 6.6.1, with our DFT code for the band gap and the permittivities, and pydefect 0.10.1 for the correction", "known_error": "Hydrogen's levels were 0.09 eV from measured ones on average in eight semiconductors."}, "notes": ["Charges from +1 to −1 were calculated, in a supercell of 60 atoms whose images lie 10.9 Å apart. There, at one mean-value k-point, away from Γ, VASP relaxed twelve defect structures with PBEsol, and then, with r²SCAN, the best at each charge that the defect held. A relaxation stops, often at its first step in the second functional, once it is predicted to gain under 4 meV more in the first or 8 meV in the second, and that gain is counted. One that runs out of steps may have up to 50 meV left. The size correction (after Kumagai and Oba) uses a static permittivity of 21 to 22 by axis.", "Only its likeliest places were calculated, so a lower one may have been missed. Only the nearest neighbours are listed, so longer bonds may be left out."], "structure": {"origin_choice": 2, "cell": {"a": 7.724, "b": 10.88, "c": 23.077}, "sites": [["Sc", "16g", 0.125, 0.125, 0.042], ["Sc", "16g", 0.125, 0.125, 0.3762], ["Se", "16e", 0.3704, 0.125, 0.125], ["Se", "32h", 0.1198, 0.3722, 0.2066]], "relaxed_in": "r²SCAN", "starting_structure": "a calculated one from the Materials Project"}, "values": {"host_band_gap_eV": 1.46, "stable_charges": [1, -1], "transition_levels": [{"charges": "+1/-1", "above_valence_band_eV": 1.3, "below_conduction_band_eV": 0.16}]}, "ground_state": {"method": "r²SCAN", "program": "our DFT code", "energy_above_hull_meV_per_atom": 0, "magnetic_order": "none"}, "notes_on_the_results": {"notes": ["VASP then ran HSE06 on three of the defect's structures and on the perfect cell, with the atoms held. Those are the states that were stable in r²SCAN or might become so, and the hybrid hasn't tested any other charge. The valence-band top is the perfect cell's highest level, moved by r²SCAN's step from its k-point to the true top, and the gap of 1.5 eV is HSE06's by our DFT code.", "As the Fermi level rises through the gap, the defect's charge goes from +1 to −1. (+1/−1) lies 1.30 eV above the valence-band top and 0.16 eV below the conduction-band bottom. It takes more than one electron at once (negative U), and there the charge 0 lies 0.14 eV higher by a hydrogen-like estimate.", "Counting from the valence-band top, the study from r²SCAN's energies, in the same gap, has (+1/−1) at 1.19 eV.", "At a charge of +1, it has 1 Se at 1.52 Å. At a charge of −1, it has 2 Sc at 1.86 Å.", "The remaining notes are on the crystal's structure and ground state.", "At its size, the gap in r²SCAN is typically 20 to 40% too narrow, by our tests, and can be under half the real one."]}, "run_times": {"this_property": ["Our DFT code, r²SCAN single point (20 atoms, 25 k-points): 17 s on 4 vCPUs (Intel Xeon Platinum 8488C).", "Our DFT code, HSE06 single point (20 atoms, 32 k-points): 48 min on 32 vCPUs (AMD EPYC).", "Our DFT code, r²SCAN single point with band energies (20 atoms, 63 k-points, bands at 4 k-points): 27 s on 4 vCPUs (AMD EPYC).", "Our DFT code, r²SCAN DFPT Γ-point phonons, permittivity and Born charges with their ground state (20 atoms, 48 k-points, further k-points of its own for the field's response): 8 s on one H100 GPU.", "pydefect, finite-size charge corrections, 14 runs: 2 to 3 s each on 4 vCPUs, summing to 35 s.", "Its runs, timed or not, include those on the perfect crystal, and the semilocal search for the defect's structures."]}}